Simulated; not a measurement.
{"formula": "Hf2Ni3Ga5", "space_group": "Cmc2_1", "property": "orbital make-up of the electronic states", "method": {"name": "r²SCAN, with Löwdin's projections of the states", "program": "our DFT code", "known_error": "In our tests on 61 crystals, our DFT code and VASP agreed within 0.05 eV on a centre and 1 point on a share nine times in ten, but another choice of orbitals often changes a share by 10 to 60% of itself, and typically moves a centre by 0.1 eV, or by 0.3 for an early metal's d and 0.7 for a metal's p."}, "notes": ["Our DFT code projects the states on free atoms' orbitals, made orthogonal by Löwdin's method, and our own script averages over energy, so counts and shares are approximate.", "A shell's centre is the mean energy of the middle 80% of its filled states, over all its element's atoms, and its marks are the means around their 10% and 90% points. Its count includes its share of the bonds, so a formally empty shell has one too.", "Energies are from the Fermi level, and states are counted down to −12 eV, or −17 for Hf 5d, Ga 4s and Ga 4p. A shell may have gaps between its marks, so its centre is a mean and needn't be a level. Weight in a distant band can pull a mark far out, and the centre too.", "Densities of states are of both spins, and are converged to about 5%, except beside narrow peaks and in dips. Those at the Fermi level are averaged over about 0.1 eV, so beside a steep edge they take in its tail.", "The rest of the states lies in shells that aren't named, such as most elements' outer s, or in no orbital, as between the atoms. Most metals' empty p shells aren't projected on, so their neighbours' counts and shares take in part of that weight.", "These states are calculated without spin–orbit coupling, which would split Hf 5d."], "values": {"filled_shells": {"Hf 5d": {"electrons_per_atom": 3.1, "centre_eV": -2.71, "lower_mark_eV": -6.9, "upper_mark_eV": -0.5}, "Ni 3d": {"electrons_per_atom": 8.8, "centre_eV": -2.26, "lower_mark_eV": -3.6, "upper_mark_eV": -1.2}, "Ga 4s": {"electrons_per_atom": 1.1, "centre_eV": -7.05, "lower_mark_eV": -10.0, "upper_mark_eV": -2.8}, "Ga 4p": {"electrons_per_atom": 2.3, "centre_eV": -3.71, "lower_mark_eV": -8.2, "upper_mark_eV": -0.8}}, "states_at_the_fermi_level_per_eV_per_atom": 0.35, "mean_states_per_eV_per_atom_in_ranges_from_the_fermi_level": {"−1.5 to 0 eV": 0.63, "−0.3 to 0 eV": 0.38, "0 to 0.3 eV": 0.36, "0 to 1.5 eV": 0.37}, "shares_at_the_fermi_level_percent": {"Hf 5d": 34, "Ga 4p": 29, "Ni 3d": 27, "Ga 4s": 4, "the rest": 6}, "states_at_the_fermi_level_per_eV_per_atom_of_its_element": {"Hf 5d": 0.59, "Ni 3d": 0.31, "Ga 4s": 0.026, "Ga 4p": 0.21}}, "structure": {"cell": {"a": 3.981, "b": 23.329, "c": 6.337}, "sites": [["Hf", "4a", 0, 0.0204, 0], ["Hf", "4a", 0, 0.3279, 0.0322], ["Ni", "4a", 0, 0.107, 0.7379], ["Ni", "4a", 0, 0.2758, 0.5429], ["Ni", "4a", 0, 0.4512, 0.7804], ["Ga", "4a", 0, 0.0994, 0.3534], ["Ga", "4a", 0, 0.2067, 0.8329], ["Ga", "4a", 0, 0.2116, 0.2462], ["Ga", "4a", 0, 0.379, 0.4998], ["Ga", "4a", 0, 0.4495, 0.1702]], "relaxed_in": "r²SCAN", "starting_structure": "a calculated one from the Alexandria database"}, "ground_state": {"method": "r²SCAN", "program": "our DFT code", "energy_above_hull_meV_per_atom": 27, "magnetic_order": "none"}, "notes_on_the_results": {"notes": ["Within 1.5 eV of the Fermi level the density of states, per eV and atom and averaged over about 0.1 eV, is highest (0.95) at −1.40 eV. Within 1.5 eV of the Fermi level it is lowest (0.23) at +0.75 eV."]}, "run_times": {"this_property": ["Our DFT code, r²SCAN single point with density of states (20 atoms, 486 k-points, 3,179-point k-mesh for the density of states): 5.7 min on 16 vCPUs (AMD EPYC)."]}}